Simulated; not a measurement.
{"formula": "Na2U2VS6", "space_group": "C2/m", "property": "magnetic ground state among collinear orders", "method": {"name": "r²SCAN", "program": "dft", "known_error": "On compounds of Ce, Yb and the actinides in our tests, it told rightly whether a magnet has a net moment or is an antiferromagnet in 29 of 41, and gave moments to 30 of 43 that have no magnetic order. Its competing phases and elements may have used any of our builds. Put on one zero, their energies agreed within 0.13 meV per atom in nine of ten, but about one magnetic run in fifty ended in another state."}, "notes": ["The moments are spins alone, and a site's is that within a sphere whose radius is about 0.4 of its atom's shortest bond.", "A label such as S1 counts that element's sites, in the structure's order.", "The values with spin–orbit coupling rest on a further run, with no atom moved and the spins started along c. All the others leave it out. A small change in an actinide's spin doesn't show that the coupling matters little.", "The polarisation is averaged over about 0.1 eV.", "A partly filled 5f shell has several states in r²SCAN, and a calculation can end in one that is up to 0.1 eV per atom above the lowest, with another gap and another ranking of the magnetic orders.", "The moments on uranium are the spins alone, without the orbital moment, which opposes the spin and is usually as large or larger. The real moments on uranium, and their order, may be quite different, or they may vanish.", "r²SCAN can give a metal moments that are too large, or that the real one lacks, and can choose the wrong order."], "caution": "Some of these results are doubtful; see the notes after them.", "values": {"magnetic_order": "ferromagnetic", "kind_of_order_is_decided_in_this_method": false, "net_moment_μB_per_formula_unit": 7.0, "magnetisation_T": 0.31, "site_moments_μB": {"U": 2.02, "V": 2.25, "S1": -0.07, "S2": -0.07}, "spin_polarisation_at_fermi_level_percent": 100, "whole_band_gap_of_the_insulating_spin_eV": 3.16, "with_spin_orbit": {"sizes_of_spin_moments_μB": {"U": 1.87, "V": 2.27}, "net_spin_moment_μB_per_formula_unit": 6.77}, "without_it_on_the_same_k_points": {"sizes_of_spin_moments_μB": {"U": 2.02, "V": 2.26}, "net_spin_moment_μB_per_formula_unit": 7.0}, "list_of_orders": [{"order": "parallel spins", "energy_meV_per_magnetic_atom": 0}, {"order": "spins opposed in none of the U–U pairs at 3.80 Å, none of the U–V pairs at 3.87 Å and all of the U–U pairs at 7.04 Å", "energy_meV_per_magnetic_atom": 0.2}, {"order": "spins opposed in none of the U–U pairs at 3.80 Å, 1/3 of the U–V pairs at 3.87 Å and all of the U–U pairs at 7.04 Å", "energy_meV_per_magnetic_atom": 26}, {"order": "spins opposed in all of the U–U pairs at 3.80 Å, 1/3 of the U–V pairs at 3.87 Å and none of the U–U pairs at 7.04 Å", "energy_meV_per_magnetic_atom": 51}, {"order": "U opposed to V (spins opposed in none of the U–U pairs at 3.80 Å, all of the U–V pairs at 3.87 Å and none of the U–U pairs at 7.04 Å)", "energy_meV_per_magnetic_atom": 70}]}, "structure": {"cell": {"a": 6.724, "b": 11.545, "c": 7.042, "beta": 108.26}, "sites": [["Na", "4g", 0, 0.1666, 0], ["U", "4h", 0, 0.3353, 0.5], ["V", "2c", 0, 0, 0.5], ["S", "4i", 0.2402, 0, 0.2841], ["S", "8j", 0.2311, 0.1616, 0.7186]], "relaxed_in": "r²SCAN", "starting_structure": "a calculated one from the Alexandria database"}, "ground_state": {"method": "r²SCAN", "program": "dft", "energy_above_hull_meV_per_atom": 50}, "notes_on_the_results": {"notes": ["By their coarse meshes of k-points, the list's energies can be several meV off.", "The magnetic order is undecided, since the lowest states are too close to rank with confidence. One of them has opposed spins and no net moment, and the values are for another.", "This is the lowest state found from 15 collinear starts. The list's distances and energies, per U or V atom, are from rougher runs with fewer k-points, on the structure relaxed from parallel spins. With the full k-points, and relaxed only where that promised a gain, the best other state lies 0.2 meV per U or V atom higher. The list leaves out further states, from +51 up.", "It is a half-metal, with its gap in the minority spin. r²SCAN puts the filled 5f levels of uranium too high and the empty ones too low, which can close a gap, and then makes its magnetic order and spin polarisation unreliable.", "The ground state's bands, in r²SCAN, touch or overlap only slightly, and that functional can close a real gap."]}}